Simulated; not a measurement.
{"subject": "Diffusion of one Ga adatom on Zn(0001)", "series": ["Adatoms on Zn(0001), in which the adatom changes", "Ga adatoms on metals' close-packed faces, in which the substrate's metal changes"], "substrate": "The cell has Zn₆₄ and one adatom, in 10.38 × 10.38 Å at 60°, and is 22.8 Å high. It was cut from the hcp crystal (a = 2.594 Å in r²SCAN+rVV10, and r²SCAN+rVV10's c/a of 1.881), with close-packed rows along x, and its lowest 32 atoms are held. The clean slab was relaxed in each semilocal method, also from one random shake, which found nothing lower by over 0.02 eV. No other reconstruction was tried, whatever the real face does.", "method": {"r²SCAN+rVV10": "Plane-wave PAW in the DFT code, with a cutoff of 450 eV (the middle of a smooth one), 3 × 3 k-points centred on Γ, Gaussian smearing of 0.15 eV extrapolated to zero, and a dipole correction. Sites and saddles were run without spin, unless a test of each found a lower magnetic state. Each site and saddle is converged to 0.03 eV/Å on DFT's own forces, and each saddle's DFT curvature along its path is negative or nearly zero, unless a doubt says otherwise. Forces had an SCF tolerance of 1e-6 eV an atom, which is looser than the default. Each energy had the default, and the program's search for lower electronic states.", "PBEsol": "Converged in the same way at its own lattice constant (+0.1%), with a cutoff of 420 eV. Its points began at r²SCAN+rVV10's, and it had no search of its own for other sites or paths.", "RPBE": "Converged in the same way at its own lattice constant (+3.2%), with a cutoff of 420 eV. Its points began at r²SCAN+rVV10's, and it had no search of its own for other sites or paths.", "search": "The learned potential PET-MAD-S v1.6.0, corrected to this case's 12 r²SCAN+rVV10 points, proposed the structures. From 6 unlike places it found 2 sites and traced 1 path between sites, and 5 exchanges with one surface atom, of which DFT followed the lowest if it came within about 0.6 eV of the hops. Every energy here is DFT's, but which sites a saddle joins, and the stability of each point in other directions, rest on that corrected potential. An exchange that DFT didn't follow can still end far below the adatom's lowest site.", "left_out": "The energies have no zero-point or thermal part, and no spin–orbit coupling. The cell is neutral, and the surface has no defects but those named."}, "known_errors": ["Against 87 measured barriers on flat faces, mostly of metals, r²SCAN+rVV10's median error is 26% (0.08 eV), more often too high than too low, which misses our mark of 20%. Between cases that share an adatom or a substrate and differ by over 0.1 eV, it has the right order in 169 of 186 pairs, with a mean error of 47% of the mean difference. The measurements have errors too, and those of different laboratories sometimes differ severalfold. On the 67 that all three have, the median errors are 25% in r²SCAN+rVV10, 26% in PBEsol and 19% in RPBE.", "Against 26 measured adsorption energies of metal atoms, nearly all on metals, r²SCAN+rVV10's median error is 26% (0.53 eV; always guessing the measured median gives 15%), and it binds too strongly in 21. That misses our mark of 10%.", "A harder search from other starts, begun on another potential, was made for 24 random cases of this sort. It changed none of 31 barriers by over 0.03 eV, and 2 more had a value in only one of the searches. Rearranged structures are only met by chance, and it met one over 0.1 eV below the usual search's lowest in 1 of those cases. In one its lowest site was 1.6 eV (20%) higher.", "In 15 random cases on flat metals, two more layers with a finer k-mesh and more vacuum changed barriers by a mean of 0.01 eV (2% of their mean size) and at most 0.03 eV, and adsorption energies by a mean of 0.04 eV (1% or less of their mean size) and at most 0.14 eV. In 1 case the larger cell gave no barrier. In one more the two cells' lowest sites were unlike structures, 2.8 eV apart.", "In 11 random cases on flat metals, a wider cell changed barriers by a mean of 0.01 eV (3% of their mean size) and at most 0.07 eV, and adsorption energies by a mean of 0.04 eV (1% of their mean size) and at most 0.11 eV. In one more the two cells' lowest sites were unlike structures, 1.1 eV apart."], "meanings": "An adsorption energy is from the clean slab and the free atom, and is negative where the atom binds. A barrier for hopping is the highest saddle on the lowest route that was found from the adatom's lowest site to a copy of it, less that site's energy. A structure counts as rearranged, and not as a site, if an atom of the slab has left its place, or if the adatom lies over 2 Å below where it would touch the slab from above (by covalent radii).", "energies_eV": {"barrier for hopping, in the easiest direction": {"r²SCAN+rVV10": 0.02, "PBEsol": 0.016, "RPBE": 0.02}, "adsorption energy": {"r²SCAN+rVV10": -2.001, "PBEsol": -2.102, "RPBE": -1.471}}, "agreement_between_methods": ["The barrier for hopping spans 0.004 eV among these 3 methods, or 21% of their mean size.", "The adsorption energy spans 0.631 eV among these 3 methods, or 34% of their mean size.", "They agree on the sign of each energy that more than one of them gives."], "rates_per_second": {"about": "At 25, 100, 250 and 400 °C, for crossing one copy of that saddle from the site that its barrier counts from, by transition-state theory with no tunnelling or recrossing. Every method takes r²SCAN+rVV10's prefactors, which treat the adatom alone, on a held slab, as a quantum harmonic oscillator. The prefactors haven't been checked against measurements, and an error of 0.1 eV in a barrier changes a rate 49-fold at 25 °C and 5.6-fold at 400 °C.", "hopping, in the easiest direction": {"prefactor": "1.3e12, 1.3e12, 1.3e12, 1.3e12 (from vibrations of 1.3, 1.3 and 3.7 THz at the site, and 1.3 and 3.7 THz across the saddle)", "note": "The barrier is under 3 kT from 25 °C in r²SCAN+rVV10, PBEsol and RPBE. The motion is then no longer by separate hops, and the rate is only a scale.", "r²SCAN+rVV10": "5.8e11, 6.8e11, 8.1e11, 8.9e11", "PBEsol": "6.8e11, 7.7e11, 8.8e11, 9.6e11", "RPBE": "5.8e11, 6.8e11, 8.1e11, 8.9e11", "fastest_over_slowest": "1.2, 1.1, 1.1, 1.1"}}, "routes_in_r²SCAN+rVV10": {"barrier for hopping, in the easiest direction": "Routes of this height span the whole plane. On the corrected potential one of them has 2 moves, of 1.4 and 1.6 Å, and advances by (-1.3, -2.2) Å."}, "sites_and_saddles_in_r²SCAN+rVV10": {"lowest site": {"place": "an fcc hollow (above no atom of the second layer)", "nearest_neighbours_A": "3 Zn at 2.68", "height_over_the_clean_slab's_outermost_atom_A": 2.12, "most_displaced_atom_of_the_slab": "Zn, by 0.08 Å", "adatom's_Bader_charge_e": 0.18, "adatom's_Hirshfeld_moment_muB": 0.0, "change_in_the_work_function_eV": 0.04, "atoms_around_the_adatom_A": "Ga 0.00 0.00 0.00; Zn -1.33 0.77 -2.19; Zn 1.34 0.77 -2.19; Zn 0.01 -1.54 -2.19; Zn -2.59 -1.50 -2.04; Zn 0.01 3.00 -2.04; Zn 2.60 -1.50 -2.04"}, "saddle of the hop": {"energy_over_the_lowest_site_eV": 0.02, "place": "an hcp hollow (above an atom of the second layer)", "nearest_neighbours_A": "2 Zn at 2.66, 1 Zn at 2.72", "height_over_the_clean_slab's_outermost_atom_A": 2.13, "most_displaced_atom_of_the_slab": "Zn, by 0.09 Å", "adatom's_Bader_charge_e": 0.18, "adatom's_Hirshfeld_moment_muB": 0.0, "change_in_the_work_function_eV": 0.05, "adatom's_rough_share_of_the_motion_along_the_path": 0.83, "atoms_around_the_adatom_A": "Ga 0.00 0.00 0.00; Zn -0.13 1.46 -2.22; Zn 1.20 -0.85 -2.22; Zn -1.45 -0.84 -2.14; Zn 2.46 1.42 -2.06; Zn -2.72 1.42 -2.08; Zn -0.13 -3.08 -2.08"}}, "clean_surface": {"work_function_eV": {"r²SCAN+rVV10": 3.97, "PBEsol": 3.94, "RPBE": 3.68}, "top_layer's_d_band_centre_from_the_Fermi_level_eV": {"r²SCAN+rVV10": {"Zn": -7.55}}}, "free_atom": {"moment_muB": {"r²SCAN+rVV10": 1.0, "PBEsol": 1.0, "RPBE": 1.0}}, "run_times": ["r²SCAN+rVV10 relaxation of a bulk metal in the DFT code (2 atoms): 10 s on 8 vCPUs (AMD EPYC).", "r²SCAN+rVV10 relaxation of a clean slab (64 atoms): 138 s on 16 vCPUs (AMD EPYC).", "search for sites and paths on the learned potential PET-MAD-S v1.6.0 (65 atoms): 272 s on 8 vCPUs (AMD EPYC).", "r²SCAN+rVV10 single points that steer the search in the DFT code, 2 runs (65 atoms): 13 s each on one H100.", "search for sites and paths on the learned potential PET-MAD-S v1.6.0, corrected to the DFT points so far, 3 runs (65 atoms): 298 to 375 s each on 8 vCPUs (AMD EPYC, Intel Xeon).", "r²SCAN+rVV10 points that settle a minimum, and its search for lower states, in the DFT code, 2 runs (65 atoms): 42 to 43 s each on one H100.", "r²SCAN+rVV10 points that settle a saddle, and its search for lower states, in the DFT code (65 atoms): 46 s on one H100.", "r²SCAN+rVV10 single point of a clean slab, with the search for lower states, in the DFT code (64 atoms): 156 s on 16 vCPUs (AMD EPYC).", "r²SCAN+rVV10 states of a free atom in the DFT code (1 atoms): 423 s on 8 vCPUs (Intel Xeon).", "r²SCAN+rVV10 single points for the adatom's vibrations in the DFT code, 2 runs (65 atoms): 18 to 19 s each on one H100.", "PBEsol relaxation of a bulk metal in the DFT code (2 atoms): 8 s on 8 vCPUs (AMD EPYC).", "PBEsol relaxation of a clean slab, 2 runs (64 atoms): 14 to 156 s each on 16 vCPUs (AMD EPYC).", "PBEsol single point of a clean slab, with the search for lower states, in the DFT code (64 atoms): 84 s on 16 vCPUs (AMD EPYC).", "PBEsol states of a free atom in the DFT code (1 atoms): 41 s on 8 vCPUs (AMD EPYC).", "PBEsol points that settle a minimum, and its search for lower states, in the DFT code, 2 runs (65 atoms): 18 to 29 s each on one H100.", "PBEsol points that settle a saddle, and its search for lower states, in the DFT code (65 atoms): 25 s on one H100.", "RPBE relaxation of a bulk metal in the DFT code (2 atoms): 8 s on 8 vCPUs (AMD EPYC).", "RPBE relaxation of a clean slab, 2 runs (64 atoms): 20 to 102 s each on 16 vCPUs (AMD EPYC, Intel Xeon).", "RPBE single point of a clean slab, with the search for lower states, in the DFT code (64 atoms): 134 s on 16 vCPUs (Intel Xeon).", "RPBE states of a free atom in the DFT code (1 atoms): 42 s on 8 vCPUs (AMD EPYC).", "RPBE points that settle a minimum, and its search for lower states, in the DFT code, 2 runs (65 atoms): 31 to 32 s each on one H100.", "RPBE points that settle a saddle, and its search for lower states, in the DFT code (65 atoms): 30 s on one H100."]}